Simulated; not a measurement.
{"formula": "ZrTaCo2", "space_group": "Amm2", "property": "plasma frequency and Fermi velocity", "method": {"name": "r²SCAN", "program": "The DFT code and BoltzTraP2 26.3.1", "known_error": "In our tests on 28 metals, its plasma frequencies missed the measured ones by 13% in the median and were mostly too high, most of all in the magnets Fe and FeSn, at 1.7 and 2.6 times the measured."}, "notes": ["BoltzTraP2 interpolated the bands from 516 irreducible k-points. The sums over the Fermi surface are at 300 K, without spin–orbit coupling. The plasma frequency is Drude's, unscreened. All electrons are taken to have one mean free path λ, which isn't calculated. Correlations that make electrons heavier are left out.", "These are the figures of the magnetic order that is given, and can change much with that order.", "The remaining notes are on the crystal's structure and ground state.", "r²SCAN puts the magnetic metals Cr, Fe and Co too low in energy beside many of their compounds, so one that has been made can seem unstable, most of all where that element is among its competing phases.", "r²SCAN can give a metal moments that are too large, or that the real one lacks, and can choose the wrong order."], "structure": {"cell": {"a": 4.054, "b": 3.069, "c": 9.709}, "sites": [["Zr", "2a", 0, 0, 0], ["Ta", "2b", 0.5, 0, 0.2797], ["Co", "2a", 0, 0, 0.733], ["Co", "2b", 0.5, 0, 0.557]], "relaxed_in": "r²SCAN", "starting_structure": "a calculated one from the Alexandria database"}, "values": {"plasma_frequency_eV": 3.92, "rms_fermi_velocity_1e5_m_per_s": 3.44, "resistivity_times_mean_free_path_1e-16_ohm_m2": 12.2, "lowest_plasma_frequency_eV": 3.26, "highest_plasma_frequency_eV": 4.49, "resistivity_times_mean_free_path_along_best_axis_1e-16_ohm_m2": 9.89, "resistivity_times_mean_free_path_along_worst_axis_1e-16_ohm_m2": 16.7, "spin_polarisation_of_current_percent": -1}, "ground_state": {"method": "r²SCAN", "program": "dft", "energy_above_hull_meV_per_atom": 101, "magnetic_order": "ferrimagnetic"}, "notes_on_the_results": {"notes": ["The plasma frequency is 4.49 eV along b, 3.90 along a and 3.26 along c, with a root mean square of 3.92.", "The resistivity times λ is 9.89 × 10⁻¹⁶ Ω m² along b, 11.9 along a and 16.7 along c, with a harmonic mean of 12.2.", "The mean plasma frequency is 2.75 eV for the majority spin and 2.79 eV for the minority spin, which add in squares. In these sums the two spins have 0.29 and 0.46 states per eV and atom, with root-mean-square velocities of 3.86 and 3.13 × 10⁵ m/s. With one relaxation time, the current's spin polarisation is 1%, in favour of the minority spin.", "The remaining notes are on the crystal's structure and ground state.", "Another structure of this formula, one from Alexandria in space group P2_1/m, lies 16 meV per atom below the crystal."]}, "run_times": {"this_property": ["r²SCAN single point with band energies, 3 runs (4 atoms, 3,600 k-points, spin-polarised): from 28 s (bands at 216 k-points) to 30 s (bands at 516 k-points) on 16 vCPUs (AMD EPYC), summing to 87 s.", "BoltzTraP2, band interpolation and Boltzmann transport, 2 runs (4 atoms, 8 bands): 8 s (216 irreducible k-points) and 8 s (516 irreducible k-points) on 4 vCPUs (AMD EPYC).", "Together these used 24 vCPU-minutes."]}}